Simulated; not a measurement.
{"formula": "Cs3TiF7", "space_group": "P4/mbm", "property": "electronic permittivity and Born charges", "method": {"name": "HSE06 perturbation theory, with the ions held, on the structure from r²SCAN", "program": "dft", "known_error": "In our tests of HSE06 on 19 crystals without moments, the electronic permittivity was typically 2% from the measured one, and at worst 35% too low."}, "notes": ["The indices and the reflectance, at normal incidence, hold well below the gap and above the vibrations, and the polarisability is by Clausius and Mossotti's relation. A single permittivity is a mean over directions, and the single index and the reflectance follow from the mean electronic permittivity. The principal indices are listed lowest first, and the birefringence is their spread.", "Tensors have x along a and y in the plane of a and b, and a Born tensor is that of the atom at its site's listed position, with a row for each direction of the field. An element's sites are numbered in the structure's order.", "The structure's stability wasn't tested in HSE06.", "The remaining notes are on the crystal's structure and ground state.", "The gap of a halide in r²SCAN is typically 25 to 35% too narrow, by our tests."], "structure": {"cell": {"a": 8.41, "c": 6.311}, "sites": [["Cs", "2a", 0, 0, 0], ["Cs", "4h", 0.191, 0.691, 0.5], ["Ti", "2d", 0, 0.5, 0], ["F", "2b", 0, 0, 0.5], ["F", "4g", 0.1573, 0.6573, 0], ["F", "8k", 0.3898, 0.8898, 0.2123]], "relaxed_in": "r²SCAN", "starting_structure": "a measured one from the Crystallography Open Database"}, "values": {"electronic_permittivity": 2.26, "refractive_index": 1.5, "principal_refractive_indices": [1.498, 1.498, 1.512], "birefringence": 0.014, "reflectance_below_the_gap": 0.04, "electronic_polarisability_Å3_per_formula_unit": 15.8, "electronic_permittivity_tensor": [[2.24, 0, 0], [0, 2.24, 0], [0, 0, 2.29]], "born_charges_e": [{"site": "Cs1", "mean": 1.32, "tensor": [[1.32, 0.03, 0], [-0.03, 1.32, 0], [0, 0, 1.32]]}, {"site": "Cs2", "mean": 1.36, "tensor": [[1.34, 0.03, 0], [0.03, 1.34, 0], [0, 0, 1.4]]}, {"site": "Ti", "mean": 4.43, "tensor": [[4.32, 0.08, 0], [0.08, 4.32, 0], [0, 0, 4.65]]}, {"site": "F1", "mean": -1.29, "tensor": [[-1.31, 0.02, 0], [-0.02, -1.31, 0], [0, 0, -1.25]]}, {"site": "F2", "mean": -1.18, "tensor": [[-1.35, -0.54, 0], [-0.54, -1.35, 0], [0, 0, -0.84]]}, {"site": "F3", "mean": -1.21, "tensor": [[-1.08, -0.3, 0.45], [-0.3, -1.08, 0.45], [0.47, 0.47, -1.46]]}]}, "ground_state": {"method": "r²SCAN", "program": "dft", "energy_above_hull_meV_per_atom": 0, "magnetic_order": "none"}, "run_times": {"this_property": ["HSE06 single point (22 atoms, 8 k-points): 13 s on 16 vCPUs (AMD EPYC).", "HSE06 DFPT permittivity and Born charges with their ground state (22 atoms, 8 k-points, further k-points of its own for the field's response): 76 s on 16 vCPUs (AMD EPYC).", "Together these used 24 vCPU-minutes."]}}